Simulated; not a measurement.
{"film": "amorphous In–Ga oxide (In:Ga = 1:2)", "defect": "an oxygen vacancy", "method": "Plane-wave PAW DFT in VASP 6.6.1, with the potentials In_d, Ga_d_GW, Zn, O and H, at 450 eV, in a periodic amorphous cell of about 72 metal atoms, made self-consistent at the one k-point (¼, ¼, ¼). Each run begins with a rough one in PBEsol, which in a charged cell gives a BRMIX warning, as it starts from neutral atoms. Every run is a single point at a structure that r²SCAN relaxed in our DFT code, in a cell that a learned potential had quenched. A defect's structure is a minimum from a search about one site. It needn't be the lowest there, nor its charge the stable one. The cell has one defect for about 100 O, and a uniform background cancels any charge. Its O are matched to the perfect film's by the least movement, which also names any vacant site, and a distance from the defect is from the nearest of that site and its H. r²SCAN and LAK are meta-GGAs, and HSE06 is a screened hybrid. A hyperfine coupling, as ESR or ENDOR sees it, is between the cell's one unpaired electron and a nucleus, with the atoms at rest, scalar relativity and no spin–orbit coupling. It has an isotropic (Fermi contact) part and a dipolar one, and its principal values include both. The core's polarisation is included for O, and left out for the metals. The nuclear g-factors are 5.586 for ¹H, −0.758 for ¹⁷O, 1.231 for ¹¹⁵In, 1.344 for ⁶⁹Ga and 0.350 for ⁶⁷Zn, from PySCF's table. An atom's spin is that within its own sphere, so the atoms' spins add up to less than one, and H's small sphere holds only about 37% of a neutral H atom's. The spread is the share of the atoms over which the spin lies, by the participation ratio of their spins' sizes. The pattern's standard deviation is that in field of all the ESR lines together, resolved splittings included, from the couplings of all the cell's In, Ga and H, taken as those isotopes, over all directions, at a g of 2 and in a much greater field. It isn't one line's width, and where one nucleus gives most of it, ESR may see separate lines. In, Ga and Zn count as bonded to O within 2.65, 2.35 and 2.5 Å, and to H within 2.45, 2.2 and 2.25, and H to O within 1.3.", "film's_making": "The film is modelled by 8 cubic, periodic and stoichiometric cells of 180 atoms, with no surface and no hydrogen of their own. A learned potential cooled each from a melt, at 10 K/ps from 1,900 to 700 K, at no pressure. r²SCAN relaxed the cells to zero pressure, though a cube keeps a shear stress of about 1 GPa, and aged them: it put a vacancy (neutral, and +2) or a proton at each O, or a hydride beside each metal atom, relaxed, undid that and relaxed again, and kept any form that was over 0.04 eV lower with no O–O or metal–metal bond. A wider search can still find lower ones. A sputtered or ALD film isn't made so, and its structure may differ.", "known_errors": "Such a form is almost never the stable one, and many sites have none. Of about 2,100, 99% lay over the mean of the two neighbouring charges in HSE06, and a neutral H atom by 1.7 to 3.2 eV. In eight small radicals in r²SCAN, each element's largest principal values were on average within 3% of those of PySCF with all electrons. In another, whose spin lies in a p orbital of O, r²SCAN's isotropic part there was 50% too large, and HSE06's 4%. At a Zn with spin in its d shell, the core's term that is left out can exceed the isotropic coupling. In six defects' cells in r²SCAN, four k-points moved the largest isotropic coupling by at most 3%, though in three the gap closed, so a larger cell, which wasn't tried, might not hold the electron so. LAK's and HSE06's values are at r²SCAN's structure, and would differ at their own. No second code has repeated a film.", "lab_check": "Against the largest principal values at ten nuclei, of interstitial Zn in ZnSe, H in CaF₂, muonium in MgO and the radicals ZnH, GaO and InO, HSE06's median miss was 5%, with eight within 30%, which passes our bars of 15% and three quarters. r²SCAN's was 5%, and LAK's 6%. But the only Ga and In among them, in GaO and InO, were 46 and 68% too small in HSE06, 30 and 44% in r²SCAN, and 10 and 12% in LAK. We found no measured coupling of a vacancy, or in a film.", "series": "Hyperfine couplings: oxygen vacancies in amorphous In–Ga oxide (In:Ga = 1:2)", "cell": {"name": "cell 1, site 165", "atoms_with_no_defect": "In24 Ga48 O108", "side_Å": 13.02, "film's_density_g/cm³": 5.82}, "charge": "+1", "metals_about_the_vacant_site_in_the_perfect_film": "InGa2", "atoms_within_4_Å_of_the_defect_or_described_below,_by_their_numbers_in_this_cell,_xyz_in_Å": "the vacant site: 0.00 0.00 0.00; Ga 36: -0.94 -0.76 1.33; Ga 59: 0.10 2.00 0.32; In 17: -0.15 -0.14 -2.26; O 84: 0.38 1.71 -1.50; O 97: 0.71 1.35 1.90; O 100: -2.15 -1.27 -0.02; O 109: -1.76 2.43 0.00; O 147: -1.97 0.55 2.21; O 129: -0.28 -2.25 -2.22; O 102: 3.17 -0.19 0.17; O 141: 2.12 -0.45 -2.35; O 156: 1.82 -2.66 0.17; O 163: 1.23 -1.40 2.67; In 1: 2.46 0.19 2.19; Ga 34: 2.86 -1.69 -1.16; O 142: -2.14 0.26 -2.81; O 120: -1.33 -2.13 2.51; Ga 40: -3.03 1.73 1.22; O 76: 1.18 3.52 0.29; Ga 30: 0.69 -3.63 -1.04; In 19: -3.59 -0.35 -1.36; In 12: -2.66 -3.10 1.10; In 20: 1.58 3.39 -2.13", "about_this_form": ["In r²SCAN this form's highest filled level lies over the conduction edge or within 0.6 eV of it, so in a larger cell the band may take its electrons."], "electrons": "one more than O²⁻, OH⁻, H⁻ and H₂ need", "spin's_spread": {"r²SCAN": 0.037, "LAK": 0.035, "HSE06": 0.031}, "atom_with_the_most_spin_in_its_sphere": {"r²SCAN": "Ga 36", "LAK": "Ga 36", "HSE06": "Ga 36"}, "nuclei,_which_are_any_H_and_the_atoms_with_the_most_spin_or_contact_density": [{"nucleus": "⁶⁹Ga of atom 36", "neighbours": "O at 1.85, 1.87 and 1.89 Å; nearest metal In at 2.91 Å", "from_the_defect_Å": 1.8, "in_the_perfect_film": "O at 1.84, 1.84, 1.86 and 1.87 Å; nearest metal In at 2.88 Å", "moved_from_there_Å": 0.32, "spin_in_s,_p_and_d": {"r²SCAN": "0.124 0.095 0.000", "LAK": "0.131 0.096 -0.001", "HSE06": "0.131 0.098 0.003"}, "isotropic_coupling_MHz": {"r²SCAN": 2445, "LAK": 2603, "HSE06": 2540}, "principal_values_MHz": {"r²SCAN": [2386, 2389, 2559], "LAK": [2537, 2542, 2729], "HSE06": [2478, 2481, 2661]}}, {"nucleus": "¹⁷O of atom 100", "neighbours_(and_how_many_O_each_metal_has)": "Ga at 1.87 Å (3 O), In at 2.17 Å (6 O), In at 2.21 Å (6 O)", "from_the_defect_Å": 2.49, "in_the_perfect_film": "Ga at 1.86 Å (4 O), In at 2.16 Å (6 O), In at 2.19 Å (6 O)", "moved_from_there_Å": 0.39, "spin_in_s,_p_and_d": {"r²SCAN": "0.010 0.067 0.000", "LAK": "0.010 0.074 0.000", "HSE06": "0.010 0.067 0.000"}, "isotropic_coupling_MHz": {"r²SCAN": -87, "LAK": -89, "HSE06": -90}, "principal_values_MHz": {"r²SCAN": [-74, -74, -114], "LAK": [-76, -76, -116], "HSE06": [-76, -76, -117]}}, {"nucleus": "¹⁷O of atom 97", "neighbours_(and_how_many_O_each_metal_has)": "Ga at 1.82 Å (4 O), Ga at 1.98 Å (5 O), In at 2.11 Å (5 O)", "from_the_defect_Å": 2.43, "in_the_perfect_film": "Ga at 1.86 Å (4 O), Ga at 1.88 Å (5 O), In at 2.10 Å (5 O)", "moved_from_there_Å": 0.28, "spin_in_s,_p_and_d": {"r²SCAN": "0.008 0.040 0.000", "LAK": "0.009 0.044 0.000", "HSE06": "0.009 0.037 0.000"}, "isotropic_coupling_MHz": {"r²SCAN": -77.8, "LAK": -80.7, "HSE06": -81.5}, "principal_values_MHz": {"r²SCAN": [-68.8, -69.9, -94.7], "LAK": [-71.7, -72.6, -97.9], "HSE06": [-72.3, -73.6, -98.4]}}, {"nucleus": "¹¹⁵In of atom 17", "neighbours": "O at 2.07, 2.10, 2.11, 2.20 and 2.30 Å; nearest metal Ga at 3.10 Å", "from_the_defect_Å": 2.27, "in_the_perfect_film": "O at 2.12, 2.14, 2.15, 2.17, 2.27 and 2.28 Å; nearest metal Ga at 3.12 Å", "moved_from_there_Å": 0.15, "spin_in_s,_p_and_d": {"r²SCAN": "0.007 0.004 0.002", "LAK": "0.006 0.003 0.003", "HSE06": "0.008 0.004 0.003"}, "isotropic_coupling_MHz": {"r²SCAN": 217, "LAK": 162, "HSE06": 215}, "principal_values_MHz": {"r²SCAN": [211, 211, 229], "LAK": [156, 156, 175], "HSE06": [208, 208, 230]}}, {"nucleus": "¹¹⁵In of atom 20", "neighbours": "O at 2.10, 2.16, 2.18, 2.21, 2.23 and 2.45 Å; nearest metal Ga at 3.18 Å", "from_the_defect_Å": 4.3, "in_the_perfect_film": "O at 2.08, 2.17, 2.18, 2.25, 2.27 and 2.36 Å; nearest metal Ga at 3.17 Å", "moved_from_there_Å": 0.09, "spin_in_s,_p_and_d": {"r²SCAN": "0.005 0.002 0.001", "LAK": "0.004 0.002 0.001", "HSE06": "0.004 0.002 0.001"}, "isotropic_coupling_MHz": {"r²SCAN": 145, "LAK": 113, "HSE06": 124}, "principal_values_MHz": {"r²SCAN": [143, 143, 149], "LAK": [111, 111, 118], "HSE06": [122, 122, 128]}}, {"nucleus": "¹¹⁵In of atom 12", "neighbours": "O at 2.12, 2.16, 2.17, 2.20, 2.21 and 2.23 Å; nearest metal Ga at 2.91 Å", "from_the_defect_Å": 4.23, "in_the_perfect_film": "O at 2.13, 2.14, 2.15, 2.17, 2.19 and 2.28 Å; nearest metal Ga at 2.88 Å", "moved_from_there_Å": 0.25, "spin_in_s,_p_and_d": {"r²SCAN": "0.005 0.001 0.001", "LAK": "0.004 0.001 0.001", "HSE06": "0.005 0.001 0.001"}, "isotropic_coupling_MHz": {"r²SCAN": 151, "LAK": 120, "HSE06": 136}, "principal_values_MHz": {"r²SCAN": [148, 149, 155], "LAK": [117, 118, 124], "HSE06": [134, 134, 140]}}], "ESR_pattern's_standard_deviation_mT": {"whole": {"r²SCAN": 104.4, "LAK": 107.8, "HSE06": 106.8}, "without_the_nucleus_that_adds_most": {"r²SCAN": 36.8, "LAK": 28.3, "HSE06": 33.3}}, "run_times": ["r²SCAN single point with spin, and hyperfine couplings, in VASP (179 atoms): 2,130 s on 16 vCPUs (AMD EPYC).", "LAK single point with spin, and hyperfine couplings, in VASP (179 atoms): 3,319 s on 16 vCPUs (AMD EPYC).", "HSE06 single point with spin, and hyperfine couplings, in VASP (179 atoms): 4,540 s on 32 vCPUs (AMD EPYC)."]}